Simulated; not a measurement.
{"formula": "Rb3CeF6", "space_group": "Fm-3m", "property": "magnetic ground state among collinear orders", "method": {"name": "r²SCAN+U (U = 1 eV on Ce)", "program": "dft", "known_error": "On oxides and halides of Ce and uranium we have tested it on only two measured magnets, which are too few to give its error."}, "notes": ["The moments are spins alone, and a site's is that within a sphere whose radius is about 0.4 of its atom's shortest bond.", "A real form can lie above another if it is made at high pressure or temperature. DFT can also misrank two forms, as r²SCAN puts rutile above anatase, and hcp Co above bcc.", "The electrons with a U may settle in several states, and this is the lowest that a search found in this cell. The moment on Ce is the spin alone, without the orbital moment, which opposes the spin and is usually larger.", "In our tests on UO₂, CeO₂ and CeF₃, the gap in r²SCAN+U was about 1 to 3 eV too narrow (against the measured gaps in Chen and Kaltsoyannis, J. Phys. Chem. C 126, 11426, 2022; Lukens et al., Chemical Science, 2023; and Itoh et al., Journal of Luminescence, 2009)."], "caution": "Some of these results are doubtful; see the notes after them.", "values": {"magnetic_order": "ferromagnetic", "kind_of_order_is_decided_in_this_method": false, "net_moment_μB_per_formula_unit": 1.0, "magnetisation_T": 0.049, "site_moments_μB": {"Ce": 0.93}, "list_of_orders": [{"order": "parallel spins", "energy_meV_per_magnetic_atom": 0}, {"order": "spins opposed in 2/3 of the Ce–Ce pairs at 6.94 Å", "energy_meV_per_magnetic_atom": 0.1}, {"order": "spins opposed in half of the Ce–Ce pairs at 6.94 Å", "energy_meV_per_magnetic_atom": 0.1}, {"order": "no moments", "energy_meV_per_magnetic_atom": 952}]}, "structure": {"cell": {"a": 9.819}, "sites": [["Rb", "4a", 0, 0, 0], ["Rb", "8c", 0.25, 0.25, 0.25], ["Ce", "4b", 0.5, 0.5, 0.5], ["F", "24e", 0.2679, 0, 0]], "relaxed_in": "r²SCAN+U (U = 1 eV on Ce)", "starting_structure": "a calculated one from the Materials Project"}, "ground_state": {"method": "r²SCAN+U", "program": "dft", "energy_above_hull_meV_per_atom": 106}, "notes_on_the_results": {"notes": ["By their coarse meshes of k-points, the list's energies can be several meV off.", "The lowest orders that were compared lie within 1 meV per magnetic atom of each other, so in this method the crystal would order only below about 10 K, if at all, unless other pairs of spins couple more strongly.", "Another structure of this formula, one from Alexandria in space group P2_1/c, lies 80 meV per atom below the crystal.", "The magnetic order is undecided, since the lowest states are too close to rank with confidence. One of them has opposed spins and no net moment, and the values are for another.", "This is the lowest state found from four collinear starts. The list's distances and energies, per Ce, are from rougher runs with fewer k-points, on the structure relaxed from parallel spins. With the full k-points, and relaxed only where that promised a gain, the best other state lies within 0.1 meV per Ce of it. In the list, the state at +952 is a metal."]}}